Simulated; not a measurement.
{"formula": "Ni2Si", "space_group": "Pnma", "property": "dilute substitutional solute", "of": {"solute": "Sn"}, "method": {"name": "r²SCAN supercell, relaxed in a fixed cell and corrected for its strain", "program": "dft", "known_error": "In pure non-magnetic metals, plain r²SCAN missed 22 measured heats of solution by 0.13 eV on average and up to 0.5, 32 changes of volume by 0.6 Å³ and up to 3.8, with transition metals' the worst, and 18 bindings with a vacancy by 0.07 eV and up to 0.2, and all three heats at saturation were 0.3 to 0.7 eV too high; no compound was checked."}, "notes": ["One atom of Sn took the place of one of Si or Ni in a supercell of 72 atoms that repeats every 9.3 Å, and the atoms were relaxed in the fixed cell. Each of three unlike sites was calculated.", "No site between the atoms was calculated. Each relaxation kept its starting symmetry, so a lower form with less would have been missed. Zero-point motion and the entropy of vibrations are left out.", "An element's sites are numbered in the order in which the structure lists them."], "caution": "Some of these results are doubtful; see the notes after them.", "values": {"replaces": "Si", "heat_of_solution_from_its_element_eV": 0.64, "chemical_potential_of_the_replaced_atom_for_that_heat_from_its_element_eV": -1.27, "heat_of_solution_at_saturation_eV": 0.95, "change_of_volume_Å3_per_solute_atom": 9.2}, "structure": {"cell": {"a": 4.935, "b": 3.698, "c": 7.006}, "sites": [["Ni", "4c", 0.042, 0.25, 0.2058], ["Ni", "4c", 0.1707, 0.25, 0.56], ["Si", "4c", 0.2102, 0.25, 0.8857]], "relaxed_in": "r²SCAN", "starting_structure": "a measured one from the Crystallography Open Database"}, "ground_state": {"method": "r²SCAN", "program": "dft", "energy_above_hull_meV_per_atom": 0, "magnetic_order": "none"}, "notes_on_the_results": {"notes": ["Its heat of solution on Si is 0.64 eV, counted from grey Sn (space group Fd-3m). That is for the growth of the host that favours the solute most, with a chemical potential, counted from the element at 0 K, of −1.27 eV for Si, in equilibrium with solid Ni₃Si from the Materials Project. It would be 2.96 eV on Ni1 and 3.27 eV on Ni2, in the growth that favours each. At saturation the heat on Si is 0.95 eV, with chemical potentials, counted from the elements at 0 K, of −0.30 eV for Sn and −1.27 eV for Si, in equilibrium with solid Ni₃Si from the Materials Project and solid Ni₆Sn₅ from our own calculations. The higher that is, the less dissolves. r²SCAN puts grey tin about 0.1 eV too low beside the metal, which raises a heat that is counted from it.", "Relaxing moves the nearest atoms: 10 Ni by 0.03 to 0.19 Å outwards. By the cell's stress and the host's bulk modulus, each atom of Sn would swell the crystal by 9.2 Å³, or 86% of a mean atom's volume. For the fixed cell's strain, 0.05 eV has been taken off its energy there. For so large a misfit, larger cells changed the heats by up to 0.2 eV in our tests. No moment was put on the solute."]}, "run_times": {"this_property": ["Choice of a supercell: 2 s on 16 vCPUs (Intel Xeon).", "r²SCAN single point, 9 runs: from 42 s (12 atoms, 1,152 k-points) to 9.1 min (72 atoms, 192 k-points) on 16 vCPUs, summing to 32 min.", "r²SCAN relaxation in a fixed cell, 6 runs (72 atoms, 24 k-points): from 72 s (4 steps) to 2.0 min (5 steps) on 16 vCPUs (AMD EPYC), summing to 10 min.", "Together these used 11 vCPU-hours.", "Its runs, timed or not, include those on the perfect crystal, but not any shared ones behind its elements' energies and its competing phases."]}}